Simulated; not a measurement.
{"reaction": "[Y(C₂H₄NO₂)(H₂O)₆]²⁺ + C₂H₄NO₂⁻ ⇌ [Y(C₂H₄NO₂)₂(H₂O)₄]⁺ + 2 H₂O", "what": "Binding of C₂H₄NO₂⁻, to give Y(III) with 2 × glycinate, at a net charge of +1", "ligand": {"name": "glycinate", "as_a_neutral_molecule": "C₂H₅NO₂", "SMILES_without_its_movable_protons,_and_with_its_donors_numbered": "[NH2:1]CC([O-:2])=[O:3]"}, "about": "An equilibrium in water at 25 °C and infinite dilution, of the sort that decides what wet etches, cleans and polishes dissolve and keep in solution. A complex here has one central atom, and is given in its lowest form found, with whatever number of bound waters that has. Ions and ligands are crossed to fill series, so many of these species would really precipitate, polymerise or react further, or form too slowly to be seen, and none of that is considered.", "series": ["Binding of C₂H₄NO₂⁻, to give M(III) with 2 × glycinate, at a net charge of +1", "Binding of L, with a charge of −1, to give Y(III) with 2 × L, at a net charge of +1", "Binding of C₂H₄NO₂⁻, to give Y(III) with n × glycinate, at a net charge of +3 − n"], "method": {"solvent": "There are two models of the water, both inside a continuum. The fuller one gives each solute 12 explicit outer waters, beyond any that are bound to its centre. The other has no outer waters. The continuum has no hydrogen bonds, and hydrates small or highly charged ions too weakly, so without outer waters a reaction that neutralises charge is often too favourable by many powers of ten.", "structures": "The learned potential OrbMol-v2, with a cheap continuum and corrections from DFT, searched the number of bound waters, the donors, the protons' places, the shape and the conformation. The lowest forms were then relaxed in B3LYP-D4 by PySCF, in C-PCM water with SMD's radii, with def2-SVP on H to F, def2-TZVP on heavier atoms (less the main groups' f functions), and diffuse functions on N, chalcogens and halogens. They were ranked by their free energy in ωB97M-V, the main method, less 8 kJ/mol for each bound water, which is our estimate of its gain from outer waters. The lowest was given outer waters, as were any close second and any likely form with one or two more bound waters, which may last only among outer ones. The lowest of those was then taken, by that method and the potential's vibrations, or by DFT's own where those were in doubt. It's used in every method. The model with no outer waters uses the form from which that cluster was begun, which needn't be its own lowest. Except under its clusters, a species is described below as it is with no outer waters.", "outer_waters": "The learned potential searched about 250 arrangements of the outer waters on that form, and B3LYP-D4 relaxed the whole of the likeliest cluster in which the solute keeps its protons and ligands. Its vibrations are from one-sided differences of DFT's forces, less the potential's estimate of their anharmonic error. A solute X has the chemical potential of X(H₂O)₁₂, less that of (H₂O)₁₂ at a twelfth of the liquid's concentration. One minimum so stands for the liquid's many arrangements. Bound waters may come off as it relaxes, which leaves more than 12 outer ones, and those further ones are subtracted at water's own chemical potential. The solute's conformation isn't searched again among the waters, so it may keep an inner hydrogen bond that they would really open. A free ligand, or an ion with only water's ligands, usually has the mean of two or three independent searches. Any CCSD(T) value with outer waters is ωB97M-V's, plus what CCSD(T) changes in the reaction without them, in which each proton is for this counted as H₃O⁺ less H₂O. There is none if a species has another form among the waters.", "free_energies": "All methods share the terms for nuclear motion: a rigid rotor with B3LYP-D4's unscaled harmonic vibrations, from differences of its forces, with Grimme's free-rotor entropy for modes under about 100 cm⁻¹. Small imaginary wavenumbers, which waters' nearly free turns often give, count as real. The terms include the spin's multiplicity and the symmetry number, which for a complex and its clusters is that of its donors on the nearest ideal polyhedron, halved if it's chiral and its ligand isn't. A linear complex has the whole molecule's, if that is larger. Other forms, conformers and orbital degeneracy aren't counted. Solutes are at 1 mol/L, and water is the pure liquid.", "energies": "Final energies are single points by PySCF, in the def2-TZVPD basis with density fitting, in SMD's continuum of water at 25 °C, with SMD18's radii for Br and I and at least 2 Å for each metal. Elements past Kr have def2's scalar-relativistic core potentials, and there is no other relativity, no spin–orbit coupling and no counterpoise correction. The second continuum is C-PCM, with 1.2 times the van der Waals radii (1.32 Å for H, and at least 2.4 Å for metals) and no surface tensions. The values in a vacuum are on the same structures. There most ions with two or more negative charges don't bind their last electrons, which only the basis holds in.", "water": "With outer waters, a water molecule's chemical potential is the step from (H₂O)₁₂ to (H₂O)₁₃, by the means of about 16 searches of each. Without them, it's that of one molecule in the continuum, at 55.34 mol/L.", "properties": "Charges, spins and Wiberg's bond orders are of ωB97M-V's orbitals in SMD, in intrinsic atomic orbitals that are built on the free atoms' Hartree–Fock orbitals. The frontier levels are that calculation's too, where the lowest empty one is often a diffuse state, and the dipole is about the centre of mass.", "tests": "Of 464 species that were searched again with twice the starts, 13 came out over 14 kJ/mol lower with outer waters, which is 2.5 powers of ten in a constant, and 13 as much higher. The largest fall was 25 kJ/mol. Of 925 searches of outer waters on ions that had several, 1 ended over 25 kJ/mol above their middle one, or the lower of two. Such a stray is left out, but wouldn't be noticed in a complex with a ligand, which nearly always has only one. In 189 reactions with no outer waters, ωB97M-V/def2-QZVPPD was 2.9 kJ/mol from the main method on average (4.2% of their free energies' mean size). In 189 reactions with no outer waters, ωB97M-V by Psi4 was 0.9 kJ/mol from the main method on average (1.3% of their free energies' mean size).", "runs": "The runs below include those on rival forms, whose warnings needn't apply to the forms that are used."}, "results": [{"model": "with 12 outer waters", "equation": "[Y(C₂H₄NO₂)(H₂O)₆]²⁺ + C₂H₄NO₂⁻ ⇌ [Y(C₂H₄NO₂)₂(H₂O)₄]⁺ + 2 H₂O", "known_error": "Against 553 binding constants that were measured, or follow from measured constants, ωB97M-V's values with 12 outer waters were 2.5 powers of ten off on average (50% of their mean size), with a mean error of +1.8. The other methods' average misses were: PBE0-D3(BJ) 3.3, r²SCAN-D4 2.9, CCSD(T) 2.5 (on 131). Between like-charged cases that differ only in the ion or the ligand, the 2741 changes were off by 67% of their measured mean size, and 92% of the 1754 of a power of ten or more had the right sign. Within one oxidation state, the 2708 changes were off by 67% of their measured mean size, and 92% of the 1736 of a power of ten or more had the right sign. The check of ωB97M-V, whose marks were 2 powers of ten, 50% and 85%, was missed. For the 172 with a ligand that we class, like this one, as binding by two donors, the mean error was +2.3, with a standard deviation of 1.8. For the 137 with this case's charges, the mean error was +1.3, with a standard deviation of 2.0. For the 5 with this ion, the mean error was +0.7, with a standard deviation of 1.1. For the 20 with this ligand, the mean error was +0.5, with a standard deviation of 1.9.", "scatter": "Independent searches of one solute's outer waters scatter by about 6 kJ/mol, which here is a standard deviation of about 1.5 in the value.", "log₁₀ K of binding": {"ωB97M-V": 5.1, "PBE0-D3(BJ)": 4.6, "r²SCAN-D4": 3.6}, "agreement": "The 3 methods agree in sign, and span 1.5, or 29% of ωB97M-V's value. They share the structures and the model of the water, whose errors aren't in that spread."}, {"model": "with no outer waters", "equation": "[Y(C₂H₄NO₂)(H₂O)₆]²⁺ + C₂H₄NO₂⁻ ⇌ [Y(C₂H₄NO₂)₂(H₂O)₄]⁺ + 2 H₂O", "known_error": "Against 553 binding constants that were measured, or follow from measured constants, ωB97M-V's values with no outer waters were 9.3 powers of ten off on average (185% of their mean size), with a mean error of +9.3. The other methods' average misses were: PBE0-D3(BJ) 10.0, r²SCAN-D4 10.1, LC-ωPBE-D3(BJ) 10.4, CCSD(T) 9.1 (on 188). Between like-charged cases that differ only in the ion or the ligand, the 2741 changes were off by 121% of their measured mean size, and 93% of the 1754 of a power of ten or more had the right sign. Within one oxidation state, the 2708 changes were off by 120% of their measured mean size, and 93% of the 1736 of a power of ten or more had the right sign. The check of ωB97M-V, whose marks were 2 powers of ten, 50% and 85%, was missed. For the 172 with a ligand that we class, like this one, as binding by two donors, the mean error was +9.8, with a standard deviation of 4.6. For the 137 with this case's charges, the mean error was +7.7, with a standard deviation of 4.2. For the 5 with this ion, the mean error was +8.9, with a standard deviation of 4.3. For the 20 with this ligand, the mean error was +7.0, with a standard deviation of 3.0.", "log₁₀ K of binding": {"ωB97M-V": 9.9, "PBE0-D3(BJ)": 10.4, "r²SCAN-D4": 9.7, "LC-ωPBE-D3(BJ)": 11.0}, "agreement": "The 4 methods agree in sign, and span 1.3, or 13% of ωB97M-V's value. They share the structures and the model of the water, whose errors aren't in that spread.", "in_another_continuum": {"ωB97M-V in C-PCM": 15.4}}], "free_energy's_parts_kJ_per_mol": {"ωB97M-V energy in a vacuum": -799.6, "ωB97M-V SMD solvation": 740.9, "B3LYP-D4 nuclear motion, with spin and symmetry": 2.0, "total with no outer waters": -56.6, "ωB97M-V change to the model with outer waters": 27.6, "total with 12 outer waters": -29.0}, "species": [{"species": "[Y(C₂H₄NO₂)(H₂O)₆]²⁺", "spin": "singlet", "coordination_number": 8, "shape": "dodecahedral", "bonds_to_the_centre": [{"donor": "carboxyl O of C₂H₄NO₂", "B3LYP-D4_lengths_Å": [2.277], "ωB97M-V_bond_orders": [0.44]}, {"donor": "amine N of C₂H₄NO₂", "B3LYP-D4_lengths_Å": [2.502], "ωB97M-V_bond_orders": [0.31]}, {"donor": "H₂O", "B3LYP-D4_lengths_Å": [2.391, 2.392, 2.414, 2.439, 2.439, 2.44], "ωB97M-V_bond_orders": [0.32, 0.32, 0.32, 0.29, 0.29, 0.29]}], "ωB97M-V_charges_e": {"Y": 1.46, "C₂H₄NO₂": -0.52, "H₂O, on average": 0.18}, "most_positive_proton": {"on": "O", "ωB97M-V_charge_e": 0.436, "B3LYP-D4_bond_length_Å": 0.97}, "ωB97M-V_levels_eV": {"highest filled": -10.147, "lowest empty": 0.326}, "ωB97M-V_dipole_D": 24.53, "ωB97M-V_SMD_solvation_energy_kJ_per_mol": -1029.1, "B3LYP-D4_zero_point_energy_kJ_per_mol": 561.2, "symmetry_number": 1, "searched": {"relaxations by the learned potential": 176, "constitutions ranked by DFT": 32, "forms that DFT began to relax": 9}, "other_forms": [{"form": "[Y(C₂H₄NO₂)(H₂O)₇]²⁺", "spin": "singlet", "shape": "capped square antiprismatic", "donors": {"amine N of C₂H₄NO₂": 1, "carboxyl O of C₂H₄NO₂": 1, "H₂O": 7}, "free_energy_above_it_with_no_outer_waters_kJ_per_mol": {"ωB97M-V": 15.8, "PBE0-D3(BJ)": 22.5, "r²SCAN-D4": 14.4, "LC-ωPBE-D3(BJ)": 23.2}}, {"form": "[Y(C₂H₅NO₂)(OH)(H₂O)₇]²⁺", "spin": "singlet", "shape": "capped square antiprismatic", "donors": {"carboxyl O of C₂H₅NO₂": 1, "H₂O": 7, "OH": 1}, "the_ligands'_movable_protons_are_on": {"amine N": 1}, "free_energy_above_it_with_no_outer_waters_kJ_per_mol": {"ωB97M-V": 31.9, "PBE0-D3(BJ)": 33.2, "r²SCAN-D4": 17.0, "LC-ωPBE-D3(BJ)": 41.5}}], "forms_compared_with_outer_waters": {"about": "Each is from its own search, and as DFT left it. Their free energies are by ωB97M-V and the learned potential's vibrations, and are unsure by about 10 kJ/mol. ", "forms": [{"form": "[Y(C₂H₄NO₂)(H₂O)₆]²⁺", "spin": "singlet", "shape": "square antiprismatic", "donors": {"amine N of C₂H₄NO₂": 1, "carboxyl O of C₂H₄NO₂": 1, "H₂O": 6}, "free_energy_kJ_per_mol": 0}, {"form": "[Y(C₂H₅NO₂)(OH)(H₂O)₆]²⁺", "spin": "singlet", "shape": "square antiprismatic", "donors": {"carboxyl O of C₂H₅NO₂": 1, "H₂O": 6, "OH": 1}, "the_ligands'_movable_protons_are_on": {"amine N": 1}, "free_energy_kJ_per_mol": 25}, {"form": "[Y(C₂H₄NO₂)(H₂O)₇]²⁺", "spin": "singlet", "shape": "tricapped trigonal prismatic", "donors": {"amine N of C₂H₄NO₂": 1, "carboxyl O of C₂H₄NO₂": 1, "H₂O": 7}, "free_energy_kJ_per_mol": 27}]}, "its_clusters_with_outer_waters": [{"hydrogen_bonds_given_to_the_outer_waters": 12, "hydrogen_bonds_taken_from_them": 4, "ωB97M-V_charge_on_them_e": 0.57, "B3LYP-D4_bonds_to_the_centre_Å": {"carboxyl O of C₂H₄NO₂": [2.312], "amine N of C₂H₄NO₂": [2.523], "H₂O": [2.372, 2.391, 2.403, 2.44, 2.453, 2.459]}, "ωB97M-V_chemical_potential_less_that_with_no_outer_waters_kJ_per_mol": -22.3}]}, {"species": "C₂H₄NO₂⁻", "spin": "singlet", "most_positive_proton": {"on": "N", "ωB97M-V_charge_e": 0.298, "B3LYP-D4_bond_length_Å": 1.021}, "ωB97M-V_most_negative_donor's_charge_e": -0.8, "ωB97M-V_levels_eV": {"highest filled": -9.152, "lowest empty": 1.204}, "ωB97M-V_dipole_D": 8.14, "ωB97M-V_SMD_solvation_energy_kJ_per_mol": -314.9, "B3LYP-D4_zero_point_energy_kJ_per_mol": 174.2, "symmetry_number": 1, "searched": {"relaxations by the learned potential": 132, "constitutions ranked by DFT": 1, "forms that DFT began to relax": 1}, "its_clusters_with_outer_waters": [{"hydrogen_bonds_given_to_the_outer_waters": 0, "hydrogen_bonds_taken_from_them": 6, "ωB97M-V_charge_on_them_e": -0.44, "ωB97M-V_chemical_potential_less_that_with_no_outer_waters_kJ_per_mol": -21.5}, {"hydrogen_bonds_given_to_the_outer_waters": 0, "hydrogen_bonds_taken_from_them": 6, "ωB97M-V_charge_on_them_e": -0.46, "ωB97M-V_chemical_potential_less_that_with_no_outer_waters_kJ_per_mol": -17.7}, {"hydrogen_bonds_given_to_the_outer_waters": 0, "hydrogen_bonds_taken_from_them": 5, "ωB97M-V_charge_on_them_e": -0.42, "ωB97M-V_chemical_potential_less_that_with_no_outer_waters_kJ_per_mol": -10.9}]}, {"species": "[Y(C₂H₄NO₂)₂(H₂O)₄]⁺", "spin": "singlet", "coordination_number": 8, "shape": "dodecahedral", "bonds_to_the_centre": [{"donor": "carboxyl O of C₂H₄NO₂", "B3LYP-D4_lengths_Å": [2.297, 2.3], "ωB97M-V_bond_orders": [0.42, 0.41]}, {"donor": "amine N of C₂H₄NO₂", "B3LYP-D4_lengths_Å": [2.502, 2.508], "ωB97M-V_bond_orders": [0.31, 0.3]}, {"donor": "H₂O", "B3LYP-D4_lengths_Å": [2.424, 2.434, 2.444, 2.448], "ωB97M-V_bond_orders": [0.31, 0.3, 0.29, 0.28]}], "ωB97M-V_charges_e": {"Y": 1.4, "C₂H₄NO₂, on average": -0.54, "H₂O, on average": 0.17}, "most_positive_proton": {"on": "O", "ωB97M-V_charge_e": 0.433, "B3LYP-D4_bond_length_Å": 0.97}, "ωB97M-V_levels_eV": {"highest filled": -10.056, "lowest empty": 0.438}, "ωB97M-V_dipole_D": 29.63, "ωB97M-V_SMD_solvation_energy_kJ_per_mol": -541.5, "B3LYP-D4_zero_point_energy_kJ_per_mol": 618.9, "symmetry_number": 1.0, "searched": {"relaxations by the learned potential": 264, "constitutions ranked by DFT": 32, "forms that DFT began to relax": 9}, "other_forms": [{"form": "[Y(C₂H₄NO₂)₂(H₂O)₅]⁺", "spin": "singlet", "shape": "capped square antiprismatic", "donors": {"amine N of C₂H₄NO₂": 2, "carboxyl O of C₂H₄NO₂": 2, "H₂O": 5}, "free_energy_above_it_with_no_outer_waters_kJ_per_mol": {"ωB97M-V": 18.5, "PBE0-D3(BJ)": 25.6, "r²SCAN-D4": 18.1, "LC-ωPBE-D3(BJ)": 25.5}}, {"form": "[Y(C₂H₄NO₂)(C₂H₅NO₂)(OH)(H₂O)₄]⁺", "spin": "singlet", "shape": "square antiprismatic", "donors": {"carboxyl O of C₂H₅NO₂": 1, "amine N of C₂H₄NO₂": 1, "carboxyl O of C₂H₄NO₂": 1, "H₂O": 4, "OH": 1}, "the_ligands'_movable_protons_are_on": {"amine N": 1}, "free_energy_above_it_with_no_outer_waters_kJ_per_mol": {"ωB97M-V": 18.9, "PBE0-D3(BJ)": 16.2, "r²SCAN-D4": 6.9, "LC-ωPBE-D3(BJ)": 22.5}}], "B3LYP-D4_harmonic_wavenumbers_cm⁻¹": "14 32 48 59 86 89 93 94 109 113 119 127 135 138 144 153 162 164 189 209 219 224 228 236 250 264 277 281 295 356 371 373 390 442 444 465 470 516 546 548 586 590 602 710 710 913 915 928 934 1036 1043 1081 1083 1157 1161 1310 1312 1353 1355 1399 1401 1435 1438 1560 1569 1575 1589 1591 1595 1619 1626 3059 3060 3113 3113 3485 3486 3558 3560 3757 3758 3761 3762 3835 3837 3839 3841", "B3LYP-D4_atoms_Å": "Y 0.000 0.000 0.000; N -2.354 -0.233 -0.835; C -2.879 -1.572 -0.537; C -1.768 -2.622 -0.555; O -0.567 -2.178 -0.473; O -2.069 -3.827 -0.614; H -2.338 -0.083 -1.847; H -2.973 0.484 -0.453; H -3.294 -1.574 0.484; H -3.685 -1.884 -1.218; N 1.145 -1.271 1.826; C 0.174 -1.781 2.801; C -1.038 -0.855 2.913; O -1.200 -0.014 1.958; O -1.810 -0.977 3.880; H 1.794 -0.625 2.282; H 1.717 -2.034 1.461; H -0.207 -2.754 2.454; H 0.604 -1.937 3.802; O 1.848 1.465 0.560; O 1.976 -0.993 -1.050; O 0.101 0.956 -2.236; O -0.879 2.261 0.293; H -0.486 1.686 -2.491; H 1.755 2.416 0.390; H 1.799 -1.854 -1.461; H -1.090 2.792 -0.491; H -1.649 2.340 0.878; H 2.453 -0.479 -1.720; H 2.759 1.236 0.316; H 0.965 1.165 -2.624", "its_clusters_with_outer_waters": [{"hydrogen_bonds_given_to_the_outer_waters": 9, "hydrogen_bonds_taken_from_them": 7, "ωB97M-V_charge_on_them_e": 0.2, "B3LYP-D4_bonds_to_the_centre_Å": {"carboxyl O of C₂H₄NO₂": [2.309, 2.358], "amine N of C₂H₄NO₂": [2.522, 2.536], "H₂O": [2.372, 2.425, 2.443, 2.455]}, "ωB97M-V_chemical_potential_less_that_with_no_outer_waters_kJ_per_mol": -29.4}], "the_first_cluster's_B3LYP-D4_atoms_Å": "Y 0.000 0.000 0.000; N -2.366 -0.233 -0.841; C -3.007 -1.412 -0.250; C -1.998 -2.524 0.017; O -0.762 -2.226 -0.155; O -2.409 -3.637 0.397; H -2.336 -0.322 -1.858; H -2.918 0.602 -0.633; H -3.442 -1.138 0.724; H -3.825 -1.820 -0.865; N 0.926 -1.162 2.056; C -0.140 -1.480 3.010; C -1.272 -0.465 2.922; O -1.284 0.292 1.897; O -2.142 -0.437 3.821; H 1.607 -0.534 2.487; H 1.436 -2.012 1.815; H -0.575 -2.459 2.754; H 0.212 -1.544 4.051; O 1.949 1.355 0.496; O 1.899 -1.110 -0.887; O 0.186 0.628 -2.354; O -0.861 2.299 -0.007; H -0.391 1.386 -2.600; H 1.772 2.164 1.034; H 2.041 -1.411 -1.812; H -0.919 2.675 -0.913; H -1.795 2.342 0.337; H 2.527 -1.634 -0.341; H 2.710 0.866 0.904; H 1.109 0.973 -2.471; O 3.621 -2.758 0.514; H 3.999 -3.064 -0.345; H 2.836 -3.339 0.659; O 3.946 -0.159 1.577; H 4.851 0.141 1.401; H 3.902 -1.074 1.220; O -0.425 -2.003 -3.146; H -0.297 -1.038 -3.022; H -0.535 -2.318 -2.230; O -0.862 -5.293 1.953; H -1.436 -4.737 1.369; H -1.080 -6.208 1.722; O -4.168 1.227 3.111; H -4.288 1.870 3.825; H -3.420 0.641 3.408; O 4.328 -3.568 -2.027; H 3.627 -3.124 -2.555; H 5.164 -3.243 -2.394; O 2.286 -2.208 -3.396; H 1.299 -2.270 -3.455; H 2.553 -1.606 -4.107; O 1.213 -4.070 0.530; H 0.551 -3.414 0.209; H 0.677 -4.639 1.123; O 2.628 1.801 -2.186; H 2.514 1.710 -1.212; H 3.396 1.249 -2.399; O -1.218 2.973 -2.674; H -2.150 3.037 -2.935; H -0.764 3.682 -3.155; O 0.892 3.535 1.723; H 0.166 3.273 1.109; H 1.195 4.401 1.410; O -3.459 2.314 0.708; H -3.918 3.163 0.627; H -3.713 1.957 1.599"}], "run_times": ["a search by a learned potential (OrbMol-v2, with a cheap continuum), with single points and forces by B3LYP-D4 in C-PCM water in PySCF (34 atoms): 1,489 s on 8 vCPUs (AMD EPYC).", "relaxation of the likeliest forms by B3LYP-D4 in C-PCM water, in PySCF, 3 runs (34 to 40 atoms): 1,053 to 2,110 s each on 16 vCPUs (AMD EPYC).", "a search by a learned potential (OrbMol-v2, with a cheap continuum), with single points by B3LYP-D4 in C-PCM water in PySCF, 2 runs (3 to 9 atoms): 18 to 51 s each on 8 vCPUs (AMD EPYC).", "relaxation of the likeliest forms by B3LYP-D4 in C-PCM water, in PySCF, 2 runs (3 to 9 atoms): 17 to 30 s each on 4 vCPUs (AMD EPYC).", "vibrations by B3LYP-D4 in C-PCM water, in PySCF, 2 runs (3 to 9 atoms): 5 to 64 s each on 4 vCPUs (AMD EPYC, Intel Xeon).", "def2-TZVPD single points in PySCF, in four functionals in SMD water, and in ωB97M-V also in C-PCM and a vacuum, 4 runs (3 to 28 atoms): 11 to 1,198 s each on 4 vCPUs (AMD EPYC, Intel Xeon).", "def2-TZVPD single points in PySCF, in four functionals in SMD water, and in ωB97M-V also in C-PCM and a vacuum, 6 runs (31 to 37 atoms): 796 to 2,010 s each on 8 vCPUs (AMD EPYC, Intel Xeon).", "vibrations by B3LYP-D4 in C-PCM water, in PySCF, 3 runs (28 to 31 atoms): 1,083 to 1,918 s each on 16 vCPUs (AMD EPYC, Intel Xeon).", "vibrations by B3LYP-D4 in C-PCM water, in PySCF, 3 runs (34 atoms): 1,081 to 2,410 s each on 32 vCPUs (AMD EPYC, Intel Xeon).", "a search of outer waters by a learned potential (OrbMol-v2, with a cheap continuum), 8 runs (45 to 70 atoms): 724 to 1,932 s each on 32 vCPUs (AMD EPYC, Intel Xeon).", "relaxation with outer waters by B3LYP-D4 in C-PCM water, in PySCF, 5 runs (64 to 70 atoms): 1,108 to 2,115 s each on 32 vCPUs (AMD EPYC, Intel Xeon).", "def2-TZVPD single points in PySCF, in three functionals in SMD water, 4 runs (64 to 70 atoms): 1,149 to 1,658 s each on 32 vCPUs (AMD EPYC, Intel Xeon).", "vibrations with outer waters by B3LYP-D4 in C-PCM water, in PySCF, 9 runs (45 to 67 atoms): 1,414 to 4,939 s each on 32 vCPUs (AMD EPYC, Intel Xeon).", "relaxation with outer waters by B3LYP-D4 in C-PCM water, in PySCF, 3 runs (45 atoms): 525 to 1,038 s each on 16 vCPUs (AMD EPYC).", "def2-TZVPD single points in PySCF, in three functionals in SMD water, 3 runs (45 atoms): 602 to 894 s each on 16 vCPUs (AMD EPYC).", "a search by a learned potential (OrbMol-v2, with a cheap continuum), with single points and forces by B3LYP-D4 in C-PCM water in PySCF (40 atoms): 1,118 s on 16 vCPUs (Intel Xeon).", "def2-TZVPD single points in PySCF, in three functionals in SMD water (70 atoms): 1,677 s on 60 vCPUs (Intel Xeon).", "vibrations with outer waters in PySCF, with no result as it passed its time limit: 10,804 s on 32 vCPUs (AMD EPYC).", "vibrations with outer waters by B3LYP-D4 in C-PCM water, in PySCF (67 atoms): 2,888 s on 60 vCPUs (AMD EPYC)."]}